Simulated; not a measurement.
{"formula": "Ge3O4", "space_group": "P4_2/mbc", "property": "point defect", "of": {"defect": "O vacancy", "site": ["O", "8g", 0.3318, 0.8318, 0.25]}, "method": {"name": "HSE06 supercell at one k-point, with the atoms held where r²SCAN left them after a search in PBEsol, and corrected for its size", "program": "VASP 6.6.1, with our DFT code for the band gap and the permittivities, and pydefect 0.10.1 for the correction", "known_error": "Seven anion vacancies' levels were 0.5 eV from measured ones on average."}, "notes": ["Only the nearest neighbours are listed, so longer bonds may be left out.", "The remaining notes are on the crystal's structure and ground state.", "The gap in r²SCAN is typically 20 to 30% too narrow, by our tests."], "caution": "Some of these results are doubtful; see the notes after them.", "structure": {"cell": {"a": 8.042, "c": 5.641}, "sites": [["Ge", "4d", 0, 0.5, 0.25], ["Ge", "8h", 0.1479, 0.1674, 0], ["O", "8g", 0.3318, 0.8318, 0.25], ["O", "8h", 0.1023, 0.6203, 0]], "relaxed_in": "r²SCAN", "starting_structure": "a guess, made by putting other elements into another crystal's structure, and relaxing or resizing it with learned potentials"}, "values": {"host_band_gap_eV": 3.18, "stable_charges": [2, 1, 0, -1, -2], "further_charges_may_be_stable": true, "transition_levels": [{"charges": "+2/+1", "above_valence_band_eV": 0.8, "below_conduction_band_eV": 2.38}, {"charges": "+1/0", "above_valence_band_eV": 1.26, "below_conduction_band_eV": 1.92}, {"charges": "0/-1", "above_valence_band_eV": 2.27, "below_conduction_band_eV": 0.91}, {"charges": "-1/-2", "above_valence_band_eV": 2.31, "below_conduction_band_eV": 0.87}]}, "ground_state": {"method": "r²SCAN", "program": "our DFT code", "energy_above_hull_meV_per_atom": 100, "magnetic_order": "none"}, "notes_on_the_results": {"notes": ["Charges from +2 to −2 were calculated, in a supercell of 56 atoms whose images lie 9.8 Å apart. There, at one mean-value k-point, away from Γ, VASP relaxed 17 defect structures with PBEsol, and then, with r²SCAN, the best at each charge that the defect held. A relaxation stops, often at its first step in the second functional, once it is predicted to gain under 4 meV more in the first or 8 meV in the second, and that gain is counted. One that runs out of steps may have up to 50 meV left. The size correction (after Kumagai and Oba) uses a static permittivity of 12.1 to 15.7 by axis. Of two sites it is on the one that is lowest at a charge of 0, by 0.12 eV in PBEsol. Its other charges were started only there, and on another site its levels may differ.", "VASP then ran HSE06 on five of the defect's structures and on the perfect cell, with the atoms held. Those are the states that were stable in r²SCAN or might become so, and the hybrid hasn't tested any other charge. The valence-band top is the perfect cell's highest level, moved by r²SCAN's step from its k-point to the true top, and the gap of 3.2 eV is HSE06's by our DFT code.", "As the Fermi level rises through the gap, the defect's charge seems to go from +2 to +1, then 0, then −1, then −2. (+2/+1) lies 0.80 eV above the valence-band top and 2.38 eV below the conduction-band bottom. (+1/0) lies 1.26 eV above the valence-band top and 1.92 eV below the conduction-band bottom. (0/−1) lies 2.27 eV above the valence-band top and 0.91 eV below the conduction-band bottom. (−1/−2) lies 2.31 eV above the valence-band top and 0.87 eV below the conduction-band bottom.", "Counting from the valence-band top, the study from r²SCAN's energies, in the same gap, has (+2/+1) at 0.74 eV; (+1/0) at 1.14 eV; (0/−1) at 2.20 eV; (−1/−2) at 2.31 eV.", "At a charge of 0, its 3 nearest Ge (at first 1.91 to 1.94 Å away) move about 0.15 Å inwards. At a charge of −1, with one unpaired electron and 49% of the atoms' spin on two Ge, its 3 nearest Ge (at first 1.91 to 1.94 Å away) move by up to 0.5 Å inwards. At a charge of +1, with one unpaired electron and 65% of the atoms' spin on two Ge, its 3 nearest Ge (at first 1.91 to 1.94 Å away) move by up to 0.3 Å outwards and 0.2 Å inwards. At a charge of −2, one Ge atom nearby moves 1.0 Å towards the site, and then has 2 O at 2.13 to 2.33 Å and 1 Ge at 2.53 Å. At a charge of +2, its 3 nearest Ge (at first 1.91 to 1.94 Å away) move by up to 0.4 Å outwards and 0.2 Å inwards.", "The study in r²SCAN has these doubts, which the hybrid hasn't tested. A separate search, for the crystal's doping limits, found this defect lower, with a formation energy at the valence-band top of 5.97 eV at a charge of −2 and 11.30 eV at −4, though perhaps on another site. So a stable charge or a level may be missing or wrong here.", "The charge −1 is stable by only 0.02 eV, which is within this method's error, so it may not be stable at all. HSE06 often makes so wide a gap too narrow, by a few tenths of an eV or, in the widest, by over 2 eV, so levels may lie further from one edge or both than is given, and one just inside the true gap may be missed.", "The remaining notes are on the crystal's structure and ground state.", "Learned potentials relaxed some other structures of this formula and put them higher, and DFT didn't calculate them, so one may still be lower."]}, "run_times": {"this_property": ["Our DFT code, r²SCAN single point (28 atoms, 24 k-points): 11 s on 4 vCPUs (AMD EPYC).", "Our DFT code, HSE06 single point with band energies (28 atoms, 36 k-points, bands at 1 k-point): 1.9 min on 16 vCPUs (AMD EPYC).", "Our DFT code, r²SCAN single point with band energies (28 atoms, 54 k-points, bands at 4 k-points): 18 s on 4 vCPUs (AMD EPYC).", "Our DFT code, r²SCAN DFPT Γ-point phonons, permittivity and Born charges with their ground state (28 atoms, 48 k-points, further k-points of its own for the field's response): 1.8 min on 16 vCPUs (AMD EPYC).", "pydefect, finite-size charge corrections, 20 runs: 2 to 3 s each on 4 vCPUs (AMD EPYC), summing to 45 s.", "Its runs, timed or not, include those on the perfect crystal, and the semilocal search for the defect's structures."]}}